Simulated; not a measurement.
{"formula": "Ti2TaPd9", "space_group": "P4/mmm", "property": "electric field gradients and quadrupole couplings", "method": {"name": "r²SCAN", "program": "our DFT code", "known_error": "In our tests on 74 crystals, none a known magnet or with a U, 83 quadrupole couplings lay typically 10% from the measured ones, but small ones can be far off, and in four salts with nearly degenerate d orbitals Fe's Mössbauer splittings were mostly 1.6 to 3 times too large."}, "notes": ["The gradients are for atoms at rest. Vzz is the tensor's principal value of largest size. A coupling is the size of eQVzz/h, for the isotope's tabulated quadrupole moment Q (Stone, IAEA, INDC(NDS)-0833, 2021). A site's number counts its element's sites in the structure's order.", "Spin–orbit coupling is left out, which can move the gradients at and beside Ta. In our tests it moved some heavy elements' by next to nothing, and Bi's in Bi₂Se₃ by over half.", "The gradients are those of the magnetic state, whose order, uneven filling of the orbitals or slight distortion can give a site a gradient or an asymmetry that the structure's symmetry forbids. Where it makes a site's atoms differ, the largest is given. An NQR line leaves out the hyperfine field of that order, which would split it.", "The remaining notes are on the crystal's structure and ground state.", "r²SCAN can give a metal moments that are too large, or that the real one lacks, and can choose the wrong order."], "caution": "Some of these results are doubtful; see the notes after them.", "values": {"sites": {"Ti": {"Vzz_1e21_V_per_m2": -0.77, "asymmetry": 0.0, "Vzz_axis": "along c", "isotope": "49Ti", "quadrupole_coupling_size_MHz": 4.61, "highest_NQR_line_MHz": 0.987}, "Ta": {"Vzz_1e21_V_per_m2": -0.52, "asymmetry": 0.0, "isotope": "181Ta", "quadrupole_coupling_size_MHz": 40.1, "highest_NQR_line_MHz": 8.6}, "Pd1": {"Vzz_1e21_V_per_m2": -8.33, "asymmetry": 0.0, "isotope": "105Pd", "quadrupole_coupling_size_MHz": 133, "highest_NQR_line_MHz": 39.9}, "Pd2": {"Vzz_1e21_V_per_m2": -8.41, "asymmetry": 0.0, "isotope": "105Pd", "quadrupole_coupling_size_MHz": 134, "highest_NQR_line_MHz": 40.2}, "Pd3": {"Vzz_1e21_V_per_m2": -8.3, "asymmetry": 0.0, "isotope": "105Pd", "quadrupole_coupling_size_MHz": 132, "highest_NQR_line_MHz": 39.7}, "Pd4": {"Vzz_1e21_V_per_m2": -7.84, "asymmetry": 0.03, "isotope": "105Pd", "quadrupole_coupling_size_MHz": 125, "highest_NQR_line_MHz": 37.5}}}, "structure": {"cell": {"a": 3.915, "c": 11.722}, "sites": [["Ti", "2g", 0, 0, 0.339], ["Ta", "1a", 0, 0, 0], ["Pd", "1c", 0.5, 0.5, 0], ["Pd", "2e", 0, 0.5, 0.5], ["Pd", "2h", 0.5, 0.5, 0.3321], ["Pd", "4i", 0, 0.5, 0.1655]], "relaxed_in": "r²SCAN", "starting_structure": "a calculated one from the Alexandria database"}, "ground_state": {"method": "r²SCAN", "program": "our DFT code", "energy_above_hull_meV_per_atom": 51, "magnetic_order": "antiferromagnetic"}, "notes_on_the_results": {"notes": ["The gradient at Pd1, Pd2, Pd3 and Pd4 is what is left of large parts that cancel. In our repeats of gradients over 0.3 × 10²¹ V/m² that passed our other checks, our DFT code's and VASP's sizes differed by over a quarter at 3 of 36 sites of Pd and 12 of 55 of Pt.", "At Ta, Pd1, Pd2, Pd3 and Pd4, a coarser mesh of k-points may change the gradient by up to a quarter, or by 0.04 × 10²¹ V/m² where it is small."]}, "run_times": {"this_property": ["Our DFT code, r²SCAN single point with electric field gradients, 2 runs (24 atoms, spin-polarised): 61 s (243 k-points) and 2.6 min (512 k-points) on 16 vCPUs."]}}